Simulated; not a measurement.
{"material": "amorphous Ta₆₀Hf₄₀ oxide", "nominal_atomic_percent": {"Hf": 12.12, "O": 69.7, "Ta": 18.18}, "how_its_cells_were_made": "The learned potential PET-MAD-S 1.6 cooled 6 melts of about 99 atoms (starting temperature 4300 to 4500 K) at 95 to 99 K/ps, with its pressure corrected to DFT's, to 45% of their starting temperature, and then to 300 K in a few ps. VASP, in r²SCAN+rVV10 without spin, then relaxed each glass's atoms and volume at 0 K. Springs kept the hot anions from pairing. So fast a quench leaves more disorder than a real glass has, and the composition may really crystallise or unmix.", "cell": "Number 6 of 6. One cell's values scatter about the glass's.", "atoms_in_the_cell": {"Hf": 12, "O": 69, "Ta": 18}, "structure": {"method": "A learned potential's quench, last relaxed in r²SCAN+rVV10 by our DFT code.", "cubic_cell_side_angstrom": 10.908, "positions_angstrom": {"Hf": [[9.21, 5.22, 8.11], [10.17, 8.74, 6.9], [0.06, 3.67, 0.46], [2.45, 7.77, 8.27], [10.61, 0.72, 1.59], [3.83, 3.16, 9.84], [6.63, 2.54, 8.05], [5.68, 8.42, 3.29], [2.79, 0.39, 3.4], [7.83, 8.03, 9.18], [4.04, 10.9, 8.21], [9.96, 1.21, 6.96]], "O": [[10.45, 4.24, 9.56], [9.85, 3.38, 7.22], [10.65, 1.74, 5.18], [3.27, 1.46, 7.05], [1.95, 6.64, 1.32], [0.38, 5.61, 7.49], [7.39, 2.98, 9.91], [10.71, 7.95, 1.95], [2.26, 3.99, 8.96], [6.3, 6.87, 8.54], [4.0, 9.6, 3.83], [0.37, 1.69, 10.8], [9.38, 10.38, 5.94], [1.75, 7.82, 4.08], [10.18, 7.9, 5.05], [4.55, 10.24, 10.16], [9.48, 7.28, 8.2], [7.95, 9.07, 7.46], [10.68, 10.42, 8.15], [6.41, 8.6, 10.54], [8.97, 10.61, 2.03], [2.23, 2.3, 4.11], [4.29, 7.3, 4.59], [2.28, 9.89, 8.83], [1.06, 7.66, 9.82], [0.64, 1.8, 8.18], [9.05, 6.31, 3.33], [4.93, 3.9, 8.35], [5.6, 2.52, 6.18], [3.75, 9.0, 7.03], [8.81, 9.34, 10.41], [4.45, 1.51, 4.29], [4.28, 5.03, 10.71], [3.69, 6.35, 7.49], [6.53, 4.03, 4.19], [5.74, 10.73, 7.08], [6.52, 6.45, 3.55], [1.05, 10.83, 2.68], [6.24, 5.85, 5.9], [6.54, 1.92, 2.44], [7.35, 4.64, 1.44], [6.75, 9.24, 4.76], [0.61, 5.2, 3.98], [4.69, 7.22, 1.69], [2.14, 10.51, 5.23], [2.1, 3.9, 0.79], [1.63, 3.5, 6.05], [4.04, 4.47, 5.63], [5.19, 1.51, 9.19], [7.53, 0.98, 4.89], [0.24, 2.63, 2.49], [7.32, 4.44, 7.8], [8.87, 5.81, 6.14], [4.04, 4.73, 2.9], [0.43, 10.17, 0.12], [9.25, 3.83, 4.31], [8.35, 6.39, 10.38], [9.17, 2.47, 1.05], [5.72, 9.85, 1.7], [8.01, 1.18, 7.47], [1.29, 8.29, 6.7], [3.82, 7.55, 9.79], [2.83, 9.1, 0.96], [10.07, 5.29, 1.23], [2.78, 1.29, 9.72], [3.7, 0.75, 1.66], [7.05, 0.63, 0.31], [5.16, 2.63, 0.48], [7.66, 8.01, 1.86]], "Ta": [[6.26, 2.14, 4.31], [2.85, 8.84, 5.32], [4.57, 8.44, 0.24], [7.34, 10.36, 6.17], [0.1, 7.03, 3.67], [1.15, 8.36, 0.62], [8.43, 6.17, 1.34], [5.41, 5.61, 7.58], [0.84, 3.86, 7.79], [3.45, 2.65, 5.65], [7.35, 2.79, 0.82], [7.73, 9.74, 0.95], [0.3, 3.25, 4.26], [3.25, 5.32, 1.28], [5.09, 0.71, 0.47], [4.97, 5.57, 4.34], [1.06, 0.37, 9.45], [8.09, 5.28, 4.62]]}}, "density": {"method": "The volume that VASP's r²SCAN+rVV10 gave after the learned potential's quench.", "known_error": "It was 4% from the measured density (root mean square) in 45 oxide glasses and dense films.", "g_per_cm3": 8.32}, "thermal_conductivity": {"method": "Calculated by the harmonic theory of Allen and Feldman, in r²SCAN+rVV10 without spin, by our plane-wave PAW DFT code. That relaxed the cell's atoms again at its volume, to 0.003 eV/Å, and found its force constants by perturbation theory, at 500 eV and Γ. They were interpolated to 4×4×4 wavevectors, with the long-ranged forces of the Born charges. A mode's diffusivity sums its couplings to the others by the heat flux, and we gave that sum's delta function a Gaussian's standard deviation of 1.1 meV, which is four spacings of the lower half of the modes. The modes have Bose–Einstein statistics, and the structure is frozen at every temperature. Anharmonicity, the long free paths of sound waves, any electrons' heat and a film's interfaces are left out.", "known_error": "It usually reads low, and it failed its check on films. For about 55 bulk oxide glasses at room temperature, it gave a median 0.8 of the measured value, and 0.65 to 1.1 for eight in ten. About a quarter of those were measured as diffusivities, which we multiplied by our own heat capacities. For 19 oxide and nitride films the median was 0.8 too, but that range was 0.5 to 1.6, and it predicted the changes between one laboratory's films no better than assuming none. In–Zn and In–Ga–Zn oxides read 0.45 to 0.75, and no oxide of Hf or Zr could be checked. Other temperatures are nearly unchecked, and the cold values can be much lower still, as Si₃N₄'s was at 100 K.", "cautions": ["Some of these results are doubtful; see the notes after them."], "at_300_k_w_per_m_k": 0.752, "along_x_y_and_z_at_300_k_w_per_m_k": [0.737, 0.76, 0.76], "by_temperature_w_per_m_k": {"100 K": 0.387, "150 K": 0.522, "200 K": 0.622, "250 K": 0.697, "300 K": 0.752, "400 K": 0.825, "500 K": 0.867, "600 K": 0.893}, "notes_on_the_results": {"cautions": ["In this cell, some interpolated modes away from Γ are imaginary, and are left out."]}}, "dielectric_response": {"method": "Perturbation theory in r²SCAN+rVV10 by our DFT code, on a shifted 2×2×2 mesh, with the ions' part from the harmonic modes at Γ. One soft mode can dominate that part in a cell.", "known_error": "These weren't themselves checked against measurements. In 356 oxide cells both constants were a median 2% above those of a method in VASP, whose static constant erred by about 25% against measured oxides. That one was 1.6 to 1.8 times too high for five of nine films with much La or Zr, and only 0.4 to 0.6 of the four highest measured constants, those of Nb₂O₅, SrTa₂O₆, LaLuO₃ and a bismuth borate.", "electronic_dielectric_constant": 4.35, "static_dielectric_constant": 25.7, "mean_born_charges_e": {"Hf": 5.42, "O": -2.48, "Ta": 5.89}}, "run_times": ["r²SCAN+rVV10 relaxation, perturbation theory with a field and Allen–Feldman sums in our DFT code (99 atoms): 734 s on 16 vCPUs (AMD EPYC)."]}